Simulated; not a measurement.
{"formula": "(VO)2(SeO3)3", "space_group": "P2_1/c", "property": "vacancy", "of": {"defect": "O vacancy", "site": ["O", "4e", 0.449, 0.1678, 0.0663], "charge": 0}, "method": {"name": "r²SCAN supercell, relaxed in a fixed cell", "program": "dft", "known_error": "In 25 pure metals the vacancy's energy was 0.3 eV from the measured one on average and up to 1.1 eV off, and O's in twelve oxides 0.8 eV and up to 1.9; no alloy or metallic compound was checked, and of magnetic compounds only two oxides, whose O vacancies were 0.3 and 0.9 eV too high."}, "notes": ["It is in a supercell of 128 atoms that repeats every 11.2 Å.", "In the compound the chemical potential of O is at most its element's, and wherever it is lower, the vacancy costs less by as much.", "Only the neutral defect was calculated, though in a crystal with a gap a charged one may cost less.", "An element's sites are numbered in the order in which the structure lists them.", "The remaining notes are on the crystal's structure and ground state.", "In our tests on thirteen oxides of pentavalent V, the gap in r²SCAN was from 13% narrower than the measured one to 30% wider, and more often wider."], "values": {"formation_energy_with_its_atom_put_in_its_element_eV": 2.1, "the_same_with_no_atom_moved_eV": 2.41, "element_as": "O₂ molecules", "change_of_net_moment_muB": 0.0}, "structure": {"cell": {"a": 15.101, "b": 6.348, "c": 9.246, "beta": 93.2}, "sites": [["V", "4e", 0.0867, 0.0176, 0.3583], ["V", "4e", 0.3406, 0.5516, 0.6494], ["Se", "4e", 0.1167, 0.5093, 0.2857], ["Se", "4e", 0.2995, 0.1356, 0.4634], ["Se", "4e", 0.447, 0.645, 0.3646], ["O", "4e", 0.0394, 0.5103, 0.1387], ["O", "4e", 0.0755, 0.1841, 0.8905], ["O", "4e", 0.0847, 0.7173, 0.3859], ["O", "4e", 0.109, 0.0274, 0.1962], ["O", "4e", 0.1955, 0.0256, 0.4661], ["O", "4e", 0.2742, 0.1078, 0.0057], ["O", "4e", 0.2739, 0.7224, 0.7031], ["O", "4e", 0.3113, 0.1767, 0.283], ["O", "4e", 0.385, 0.727, 0.5065], ["O", "4e", 0.4387, 0.6121, 0.7766], ["O", "4e", 0.449, 0.1678, 0.0663]], "relaxed_in": "r²SCAN", "starting_structure": "a calculated one from the Materials Project"}, "ground_state": {"method": "r²SCAN", "program": "dft", "energy_above_hull_meV_per_atom": 0, "magnetic_order": "none"}, "notes_on_the_results": {"notes": ["Of the sites that DFT relaxed, the cheapest is O11.", "Relaxing moves the nearest atom, Se, by 0.06 Å inwards.", "The crystal's gap in r²SCAN is 2.20 eV, and the vacancy leaves 2.0 electrons in it, about 1.5 eV above the valence band.", "A learned potential (PET-OMat) gave DFT its first guesses, and looked for other minima only at other sites. Also relaxed: O2, 0.07 eV higher (its largest move is O's 0.36 Å and its highest filled level lies about 1.6 eV above the valence band); O3, 0.20 eV higher (its largest move is V's 0.35 Å and its highest filled level lies about 1.5 eV above the valence band); O9 from the undistorted crystal, 0.31 eV higher (its largest move is O's 0.55 Å and its highest filled level lies about 1.6 eV above the valence band); O1, 0.31 eV higher; O8, 0.34 eV higher; O4, 0.34 eV higher; O7 from its first guess, 0.36 eV higher; O6, 0.43 eV higher; O5, 0.46 eV higher; O10 from the undistorted crystal, 0.51 eV higher; O10 from its first guess, 0.77 eV higher; O9 from its first guess, 0.77 eV higher; and 1 more."]}, "run_times": {"this_property": ["The learned potential PET-OMat, relaxations of a supercell with a vacancy (127 atoms, 11 defect positions): 10 min on 16 vCPUs (AMD EPYC).", "r²SCAN relaxation in a fixed cell, 30 runs (4 k-points): from 46 s (128 atoms, 7 steps) to 8.7 min (127 atoms, spin-polarised, 23 steps) on 16 vCPUs (AMD EPYC), summing to 81 min.", "r²SCAN single point, 66 runs: from 10 s (64 atoms, 8 k-points) to 2.8 min (127 atoms, 4 k-points, spin-polarised) on 16 vCPUs (AMD EPYC), summing to 84 min.", "Together these used 47 vCPU-hours.", "Its runs, timed or not, include those on the perfect crystal, but not any shared ones behind its element's energy."]}}